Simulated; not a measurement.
{"title": "A matched pair for the selective deposition of HfO₂: HfCl₄, with BuCHCH₂ as the inhibitor, on Cu(111) and on HfO₂", "precursor": "HfCl₄ [hafnium tetrachloride]", "inhibitor": "BuCHCH₂ [1-hexene]", "series": ["Selective deposition: HfCl₄ [hafnium tetrachloride], after each inhibitor, on two surfaces. The first is bare Cu(111), and the second is amorphous HfO₂ with 6.7 OH per nm²"], "method": "Plane-wave PAW DFT, on periodic slabs. Learned potentials quenched any glass and proposed the poses and paths, and r²SCAN+rVV10 refined the lowest, so it gives the structures, bond lengths and charges. The other functionals' energies are single points on those structures, with hybrids only where the slab has a gap. A lower pose or path may exist, and only a few sorts of first reaction were searched. On a layer those were up to three sorts at what is left of the surface, and one attack on the inhibitor.", "known_errors": "Such calculations failed our test of whether they predict a measured selectivity. A kinetic rule, which we fixed beforehand, turned their energies into a call of growth on one surface, on the other, or with no selectivity. It was right for 22 of 50 published cases (44%), where always saying “no selectivity” is right for 25. Of the 25 selective cases it got 6 and had 3 backwards, and it called 9 of the other 25 selective. Where all the functionals agreed it was right for 19 of 38. On 24 further cases it got 11, as does that same guess. This tests the slabs, the energies and that rule together, and says nothing of any one energy's accuracy. The simpler comparisons of rates that are given here weren't tested themselves, and neither they nor the methods' agreement should be read as a forecast of whether or where a film grows. Each surface is one small, ideal patch, which is taken to stay as it is. A rate is that of the most reactive site that was found, however scarce, so a face with few such sites can seem as reactive as one with many. Steps, grain boundaries, dirt, later reactions, the precursor's decomposition in the gas and the growth of nuclei are left out, so a ratio of first steps' rates isn't a film's selectivity. This method's transition states missed our check against measurements: r²SCAN+rVV10 put 18 of 19, mostly of small molecules on silicon and metals, lower against the gas than experiments do, and was off by 0.38 eV on average (76% of their mean size, or 3.7 decades in a rate at 250 °C), and rev-vdW-DF2 by 0.30 eV (59%). A second check judged r²SCAN+rVV10's mean errors by pass marks that we fixed beforehand. Its measurements are mostly of small molecules, and its desorptions mostly of weakly bound ones, near 200 K. The 55 free-energy barriers to desorption from metals were 22% off, mostly too high, which passes, but is no better than guessing one value for all (rev-vdW-DF2 was 30% off, mostly too low, and misses). Without Au and Ag r²SCAN+rVV10's error is 32%, which would miss. The 31 on bare oxides and graphite were 18% off, which passes (rev-vdW-DF2 was 29% off, and misses). The 20 prefactors of desorption were 1.5 decades off, mostly too high, which only just passes, but is no better than guessing one value for all. The 16 free-energy barriers to a first reaction on metals were 26% off, mostly too low, which misses (rev-vdW-DF2 was 26% off, mostly too low, and misses). The 14 free-energy barriers to a layer's decomposition on metals were 51% off, mostly too high, which misses, and is no better than guessing one value for all (rev-vdW-DF2 was 50% off, and misses). The worst was four times too high, in a perfect layer that left its fragments no free site, and 3 more layers gave no value. The 10 chances that a precursor reacts at a collision were 4.2 decades off, too high in 8, which misses, and is no better than guessing one value for all (rev-vdW-DF2 was 4.0 decades off, too high in 8, and misses). About half of those references are our estimates from the dose that saturates a face, whereas the calculation is for its best site. The 12 chances that H₂ or CH₄ reacts at a collision with a metal were 1.6 decades off, too high in 12, which passes (rev-vdW-DF2 was 1.0 decades off, too high in 10, and passes). The 43 full layers' densities were 27% off, which misses. On metals the outcome was right for 42 of 43 molecules that react on heating, and 18 of 27 that leave whole, which misses. Another 5 of its slowest cases hadn't ended. No rate was checked for a precursor of Mo, Ru or Hf, on a native oxide, or for any precursor on a layer.", "definitions": "Energies are electronic ones, in eV, with no zero-point term. A binding energy, a top and a reaction energy count from the surface and the molecule apart, and are negative where they lie lower. A reaction's top is its highest saddle, or what stands in for one, and its products may lie higher still. Its barrier is that top above the whole molecule's bound state, as it's given. No barrier was searched between that state and the gas or a path's start, so the desorption barrier is taken as the binding's size. A reaction's values are those of the site where its path was followed, and its product may lie lower at another. A table of the fastest reaction's rates takes each method's own fastest at each temperature. But on a layer each reaction's way in from the gas was followed too, and gives the top where it's the harder step. A star marks what is bound to the surface, and ·H a molecule or ligand that has taken up a hydrogen.", "rates": {"about": "Rates are by transition-state theory, from each named method's energies on r²SCAN+rVV10's structures, with a value for each temperature. The spread is the range of the methods' logarithms. rev-vdW-DF2 and optB88-vdW are close kin, so their agreement shows little. Gases are ideal, with their translation, rigid rotation, symmetry number and spin. Calculated vibrations are r²SCAN+rVV10's harmonic ones, of the whole molecule and of the surface's light atoms that it engages. A small imaginary one counts as real, and any under 50 cm⁻¹ is raised to that. Vibrations from the clean face are r²SCAN+rVV10's harmonic ones for the same sort of state without the inhibitor, so they leave out any entropy that crowding takes. Estimated vibrations come from a rule of ours, which turns a gas's rigid motions into soft vibrations and is fitted to calculated ones, so their prefactors are only typical ones. On 919 calculated states, most of them outside that fit, it misses the free energy's thermal part by 12% on average (about 13-fold in a rate at 280 °C), and by far more with bulky ligands, so it's shifted to match a like calculated state where there is one. Every site is taken to cover 0.2 nm², to match the calculated one, to ignore its neighbours and to trap each molecule that strikes it while it's empty. Desorption follows from that by detailed balance. “At once” marks a constant over kT/h, about 10¹³ s⁻¹, where this theory fails and no spread is given. A reaction's rate is how fast an unreacted site is converted for good, if that were its only reaction. A product can fall back until its by-product leaves, or until a further step uses it up, which is assumed to take a second. Only the time that a site spends unreacted is counted, so a rate can exceed that step's. An H atom that splits off an arriving molecule on a metal is assumed not to return. The rate includes the wait for a molecule, so it can't exceed the collisions, and methods that all reach that limit may still differ on the barrier. Tunnelling, other conformers and a weakly bound molecule's free gliding are left out, so the spread isn't the whole error. These are single steps on an ideal face, and not rates of growth.", "celsius": [150, 250, 350], "pressures_Pa": {"precursor": 10, "inhibitor": 100}}, "surfaces": {"Cu(111)": {"is": "bare Cu(111)", "work_function_eV": {"r²SCAN+rVV10": 4.93}}, "HfO₂": {"is": "amorphous HfO₂ with 6.7 OH per nm²", "note": "This is one patch of 1.2 nm² of one glass, whose sites differ from each other and from other patches'.", "slab's_band_edges_from_the_vacuum_eV": {"r²SCAN+rVV10": {"highest_filled": -5.69, "lowest_empty": -1.4}, "HSE06-D3(BJ)": {"highest_filled": -6.39, "lowest_empty": -1.07}}}}, "precursor_on_the_clean_surfaces": {"Cu(111)": {"cell": "0.88 nm², 64 atoms before the gas, 4×4 k-points and 510 eV", "whole_molecule": {"held_by": "4 bonds between its Hf and the face's Cu and 3 bonds between its Cl and the face's Cu", "shortest_distances_Å": {"its Hf to the face's Cu": 2.51, "its Cl to the face's Cu": 2.43}, "its_most_stretched_bond": "Hf–Cl, by 8%", "bader_charge_of_the_bound_molecule_e": -0.3, "binding_energy_eV": {"r²SCAN+rVV10": -1.24, "rev-vdW-DF2": -0.72, "optB88-vdW": -0.78, "spread": "0.52 eV (42%)"}, "vibrations": "calculated", "desorption": {"log10_prefactor_per_second_at_250_C": 16.5, "log10_rate_constant_per_second": {"r²SCAN+rVV10": [3.0, 5.6, 7.4], "rev-vdW-DF2": [9.2, 10.6, 11.6], "optB88-vdW": [8.5, 10.1, 11.1], "spread": [6.2, 5.0, 4.2]}}}, "fastest_reaction_by_r²SCAN+rVV10_at_250_C": {"equation": "HfCl₄ → HfCl₃* + Cl*", "doubts": ["Some of these results are doubtful; see the notes after them."], "sort": "scission of its Hf–Cl bond", "lengths_at_its_top_Å": {"Hf–Cl, parting": 2.95}, "bader_charge_of_the_gas's_atoms_at_its_end_e": -0.21, "barrier_eV": {"r²SCAN+rVV10": 0.13, "rev-vdW-DF2": 0.08, "optB88-vdW": 0.08, "spread": "0.05 eV (38%)"}, "top_eV": {"r²SCAN+rVV10": -1.11, "rev-vdW-DF2": -0.64, "optB88-vdW": -0.7, "spread": "0.47 eV (42%)"}, "reaction_energy_eV": {"r²SCAN+rVV10": -1.19, "rev-vdW-DF2": -0.71, "optB88-vdW": -0.77, "spread": "0.48 eV (40%)"}, "vibrations": "calculated", "log10_prefactor_per_second_at_250_C": 12.8, "notes_on_the_results": {"doubts": ["By r²SCAN+rVV10 at 250 °C its product mostly falls back, so its rate rests on the assumed further step, and would be higher if that is quicker, as when its parts move apart on the metal or one of them desorbs."]}}, "log10_rate_of_the_fastest_reaction_per_site_per_second": {"r²SCAN+rVV10": [0.0, -1.4, -3.1], "rev-vdW-DF2": [-4.6, -6.1, -7.0], "optB88-vdW": [-3.9, -5.5, -6.5], "spread": [4.6, 4.7, 3.9]}}, "HfO₂": {"cell": "1.19 nm², 105 atoms before the gas, 1×1 k-points and 540 eV", "whole_molecule": {"held_by": "2 bonds between its Hf and the face's O, 1 bond between its Cl and the face's Hf and 2 hydrogen bonds between its Cl and the face's H", "shortest_distances_Å": {"its Hf to the face's O": 2.13, "its Cl to the face's Hf": 2.75, "its Cl to the face's H": 2.24}, "its_most_stretched_bond": "Hf–Cl, by 9%", "bader_charge_of_the_bound_molecule_e": -0.12, "binding_energy_eV": {"r²SCAN+rVV10": -2.85, "rev-vdW-DF2": -2.36, "optB88-vdW": -2.59, "HSE06-D3(BJ)": -3.03, "ωB97M-V": -3.01, "spread": "0.67 eV (24%)"}, "vibrations": "calculated", "desorption": {"log10_prefactor_per_second_at_250_C": 17.6, "log10_rate_constant_per_second": {"r²SCAN+rVV10": [-15.0, -8.7, -4.5], "rev-vdW-DF2": [-9.2, -4.1, -0.6], "optB88-vdW": [-11.9, -6.3, -2.5], "HSE06-D3(BJ)": [-17.2, -10.5, -6.0], "ωB97M-V": [-16.9, -10.3, -5.9], "spread": [8.0, 6.4, 5.4]}}}, "fastest_reaction_by_r²SCAN+rVV10_at_250_C": {"equation": "O–H* + HfCl₄ → O–HfCl₃* + HCl", "sort": "exchange of its Cl with the face's O–H", "lengths_at_its_top_Å": {"O–H, parting": 1.39, "H–Cl, forming": 1.43, "Hf–O, forming": 1.88}, "barrier_eV": {"r²SCAN+rVV10": 1.2, "rev-vdW-DF2": 1.05, "optB88-vdW": 1.1, "HSE06-D3(BJ)": 1.26, "ωB97M-V": 1.41, "spread": "0.36 eV (30%)"}, "top_eV": {"r²SCAN+rVV10": -1.64, "rev-vdW-DF2": -1.31, "optB88-vdW": -1.49, "HSE06-D3(BJ)": -1.77, "ωB97M-V": -1.6, "spread": "0.46 eV (28%)"}, "reaction_energy_with_the_by_product_in_the_gas_eV": {"r²SCAN+rVV10": -1.53, "rev-vdW-DF2": -1.23, "optB88-vdW": -1.38, "HSE06-D3(BJ)": -1.68, "ωB97M-V": -1.65, "spread": "0.45 eV (29%)"}, "desorption_barrier_of_the_by_product_eV": {"r²SCAN+rVV10": 0.39, "rev-vdW-DF2": 0.37, "optB88-vdW": 0.41, "HSE06-D3(BJ)": 0.42, "ωB97M-V": 0.34, "spread": "0.08 eV (21%)"}, "vibrations": "calculated", "log10_prefactor_per_second_at_250_C": 12.5}, "log10_rate_of_the_fastest_reaction_per_site_per_second": {"r²SCAN+rVV10": [-0.6, 1.9, 3.5], "rev-vdW-DF2": [1.3, 3.3, 4.0], "optB88-vdW": [0.7, 2.9, 3.9], "HSE06-D3(BJ)": [-1.3, 1.3, 3.1], "ωB97M-V": [-1.5, 0.0, 2.0], "spread": [2.8, 3.3, 2.0]}, "other_reactions": [{"equation": "HfCl₄ → HfCl₃* + Cl*", "r²SCAN+rVV10": {"top_eV": -2.27, "reaction_energy_eV": -2.65}, "notes_on_the_results": {"doubts": ["At 250 °C its product mostly falls back."]}}]}}, "inhibitor_on_the_clean_surfaces": {"Cu(111)": {"cell": "0.88 nm², 64 atoms before the gas, 4×4 k-points and 510 eV", "whole_molecule": {"held_by": "1 bond between its C and the face's Cu", "shortest_distances_Å": {"its C to the face's Cu": 2.31}, "bader_charge_of_the_bound_molecule_e": -0.02, "binding_energy_eV": {"r²SCAN+rVV10": -0.95, "rev-vdW-DF2": -0.65, "optB88-vdW": -0.75, "spread": "0.30 eV (32%)"}, "vibrations": "calculated", "desorption": {"log10_prefactor_per_second_at_250_C": 17.5, "log10_rate_constant_per_second": {"r²SCAN+rVV10": [6.8, 8.9, 10.2], "rev-vdW-DF2": [10.4, 11.8, 12.7], "optB88-vdW": [9.2, 10.8, 11.9], "spread": [3.6, 2.9, 2.5]}}}, "fastest_reaction_by_r²SCAN+rVV10_at_250_C": {"equation": "BuCHCH₂ → C₆H₁₁* + H*, by C–H scission", "doubts": ["Some of these results are doubtful; see the notes after them."], "sort": "scission of one of its C–H bonds", "lengths_at_its_top_Å": {"C–H, parting": 1.63}, "bader_charge_of_the_gas's_atoms_at_its_end_e": -0.58, "barrier_eV": {"r²SCAN+rVV10": 0.9, "rev-vdW-DF2": 0.97, "optB88-vdW": 1.08, "spread": "0.18 eV (20%)"}, "top_eV": {"r²SCAN+rVV10": -0.05, "rev-vdW-DF2": 0.32, "optB88-vdW": 0.33, "spread": "0.38 eV"}, "reaction_energy_eV": {"r²SCAN+rVV10": -0.73, "rev-vdW-DF2": -0.26, "optB88-vdW": -0.25, "spread": "0.48 eV (66%)"}, "vibrations": "calculated", "log10_prefactor_per_second_at_250_C": 12.7, "notes_on_the_results": {"doubts": ["By r²SCAN+rVV10 at 250 °C its H could return within a second, so its rate holds only if that H is carried off.", "Its reaction energy is that of a lower form of the product, to which no way was calculated."]}}, "log10_rate_of_the_fastest_reaction_per_site_per_second": {"r²SCAN+rVV10": [2.4, 2.0, 1.8], "rev-vdW-DF2": [-2.0, -1.5, -1.2], "optB88-vdW": [-2.2, -1.7, -1.3], "spread": [4.6, 3.7, 3.1]}}, "HfO₂": {"cell": "1.19 nm², 105 atoms before the gas, 1×1 k-points and 540 eV", "whole_molecule": {"held_by": "no bond or hydrogen bond, going by distances", "shortest_distances_Å": {"its H to the face's Hf": 3.04}, "bader_charge_of_the_bound_molecule_e": 0.01, "binding_energy_eV": {"r²SCAN+rVV10": -0.88, "rev-vdW-DF2": -0.73, "optB88-vdW": -0.96, "HSE06-D3(BJ)": -1.03, "ωB97M-V": -0.94, "spread": "0.30 eV (34%)"}, "vibrations": "calculated", "desorption": {"log10_prefactor_per_second_at_250_C": 16.9, "log10_rate_constant_per_second": {"r²SCAN+rVV10": [7.8, 9.5, 10.7], "rev-vdW-DF2": [9.6, 11.0, 11.9], "optB88-vdW": [6.8, 8.7, 10.0], "HSE06-D3(BJ)": [5.9, 8.0, 9.4], "ωB97M-V": [7.0, 8.9, 10.2], "spread": [3.7, 3.0, 2.5]}}}, "fastest_reaction_by_r²SCAN+rVV10_at_250_C": {"equation": "O–H* + BuCHCH₂ → O–(BuCHCH₂·H)*", "doubts": ["Some of these results are doubtful; see the notes after them."], "sort": "addition of the face's O–H across its C=C bond", "lengths_at_its_top_Å": {"O–H, parting": 1.3, "H–C, forming": 1.29, "C–O, forming": 2.05}, "bader_charge_of_the_gas's_atoms_at_its_end_e": 0.62, "barrier_eV": {"r²SCAN+rVV10": 1.68, "rev-vdW-DF2": 1.57, "optB88-vdW": 1.72, "HSE06-D3(BJ)": 1.98, "ωB97M-V": 2.17, "spread": "0.60 eV (36%)"}, "top_eV": {"r²SCAN+rVV10": 0.8, "rev-vdW-DF2": 0.84, "optB88-vdW": 0.75, "HSE06-D3(BJ)": 0.94, "ωB97M-V": 1.23, "spread": "0.48 eV (60%)"}, "reaction_energy_eV": {"r²SCAN+rVV10": -0.95, "rev-vdW-DF2": -0.81, "optB88-vdW": -0.91, "HSE06-D3(BJ)": -1.01, "ωB97M-V": -0.9, "spread": "0.20 eV (21%)"}, "vibrations": "calculated", "log10_prefactor_per_second_at_250_C": 10.2, "notes_on_the_results": {"doubts": ["Its reaction energy is that of a lower form of the product, to which no way was calculated."]}}, "log10_rate_of_the_fastest_reaction_per_site_per_second": {"r²SCAN+rVV10": [-10.8, -9.0, -7.9], "rev-vdW-DF2": [-11.3, -9.5, -8.4], "optB88-vdW": [-10.3, -8.6, -7.6], "HSE06-D3(BJ)": [-12.6, -10.4, -9.0], "ωB97M-V": [-15.9, -13.1, -11.3], "spread": [5.6, 4.5, 3.7]}}}, "inhibitor_layers": {"Cu(111)": {"form": "a layer of C₆H₁₁ from BuCHCH₂, held by C–Cu bonds (BuCHCH₂ → C₆H₁₁* + ½ H₂)", "molecules_in_the_cell": 4, "molecules_per_nm2": 2.7, "height_Å": 6.0, "bonds_to_the_face": {"C–Cu": {"for_each_molecule": 2.0, "mean_Å": 2.12}}, "share_of_the_face_hidden_from_above": 0.89, "widest_opening_from_above_Å": 2.5, "widest_opening_with_one_missing_Å": 5.1, "energy_of_adding_the_first_eV": {"rev-vdW-DF2": -0.03, "optB88-vdW": -0.07}, "notes_on_the_results": {"doubts": ["At 200 °C, with the inhibitor at 100 Pa and what it gives off at 0.1 Pa, this layer's free energy is about 1.0 eV a cell above that of the clean face, by r²SCAN+rVV10 and a lone molecule's thermal terms. So it would fill only with more of the inhibitor, or less of that gas."]}}, "HfO₂": {"no_layer": "No layer was built, since by r²SCAN+rVV10 the whole molecule leaves within a second even at 100 °C, and no reaction that was found would leave a lasting product within an hour at 1 kPa and up to 400 °C."}}, "precursor_on_a_full_layer": {"Cu(111)": {"note": "These take the layer as given, though r²SCAN+rVV10 doesn't show it to stay at 350 °C.", "cell": "1.48 nm², with 176 atoms in the slab and its layer, 2×2 k-points and a cutoff of 510 eV", "not_searched": ["No attack on the inhibitor was searched, since none of the usual sorts suits it and this precursor."], "whole_molecule": {"held_by": "no bond or hydrogen bond, going by distances", "shortest_distances_Å": {"its Hf to an inhibitor's H": 3.09}, "height_of_its_Hf_above_the_undisturbed_layer's_highest_heavy_atom_Å": 0.5, "bader_charge_of_the_bound_molecule_e": -0.02, "binding_energy_eV": {"r²SCAN+rVV10": -0.63, "rev-vdW-DF2": -0.52, "optB88-vdW": -0.74, "spread": "0.22 eV (35%)"}, "vibrations": "estimated", "desorption": {"log10_prefactor_per_second_at_250_C": 16.5, "log10_rate_constant_per_second": {"r²SCAN+rVV10": [10.3, 11.5, 12.3], "rev-vdW-DF2": [11.6, 12.6, "at once"], "optB88-vdW": [9.0, 10.4, 11.4], "spread": [2.6, 2.2, null]}}}, "fastest_reaction_by_r²SCAN+rVV10_at_250_C": {"equation": "HfCl₄ → HfCl₃* + Cl*", "doubts": ["Some of these results are doubtful; see the notes after them."], "sort": "scission of its Hf–Cl bond", "lengths_at_its_top_Å": {"Hf–Cl, parting": 3.18}, "barrier_eV": "Its top lies below the bound state that is given.", "top_eV": {"r²SCAN+rVV10": -0.82, "rev-vdW-DF2": -0.39, "optB88-vdW": -0.55, "spread": "0.43 eV (52%)"}, "vibrations": "from the clean face and estimated", "notes_on_the_results": {"doubts": ["By r²SCAN+rVV10 at 250 °C its product mostly falls back, so its rate rests on the assumed further step, and would be higher if that is quicker.", "The search moved inhibitors by up to 4.2 Å across the face, and the energies include that. No barrier to those moves was calculated, so the layer may block more than this shows."]}}, "log10_rate_of_the_fastest_reaction_per_site_per_second": {"r²SCAN+rVV10": [-0.3, -2.5, -4.1], "rev-vdW-DF2": [-5.7, -6.9, -7.7], "optB88-vdW": [-3.9, -5.5, -6.5], "spread": [5.4, 4.4, 3.6]}}}, "precursor_on_a_layer_with_one_molecule_missing": {"Cu(111)": {"note": "These take the layer as given, though r²SCAN+rVV10 doesn't show it to stay at 350 °C.", "cell": "1.48 nm², with 159 atoms in the slab and its layer, 2×2 k-points and a cutoff of 510 eV", "doubts": ["Some of these results are doubtful; see the notes after them."], "not_searched": ["No further reaction was searched, since in the learned potential the precursor reacts freely with the face itself."], "whole_molecule": {"held_by": "bonding of its Hf to the face's Cu and bonding of its Cl to the face's Cu", "shortest_distances_Å": {"its Hf to the face's Cu": 2.76}, "height_of_its_Hf_above_the_undisturbed_layer's_highest_heavy_atom_Å": -2.7, "bader_charge_of_the_bound_molecule_e": -0.35, "binding_energy_eV": {"r²SCAN+rVV10": -1.59, "rev-vdW-DF2": -1.17, "optB88-vdW": -1.33, "spread": "0.42 eV (26%)"}, "vibrations": "estimated", "desorption": {"log10_prefactor_per_second_at_250_C": 16.8, "log10_rate_constant_per_second": {"r²SCAN+rVV10": [-1.4, 2.1, 4.4], "rev-vdW-DF2": [3.7, 6.2, 7.9], "optB88-vdW": [1.7, 4.6, 6.6], "spread": [5.1, 4.1, 3.5]}}}, "fastest_reaction_by_r²SCAN+rVV10_at_250_C": {"equation": "HfCl₄ → HfCl₃* + Cl*", "doubts": ["Some of these results are doubtful; see the notes after them."], "sort": "scission of its Hf–Cl bond", "lengths_at_its_top_Å": {"Hf–Cl, parting": 3.37}, "barrier_eV": {"r²SCAN+rVV10": 0.16, "rev-vdW-DF2": 0.19, "optB88-vdW": 0.21, "spread": "0.05 eV (31%)"}, "top_eV": {"r²SCAN+rVV10": -1.43, "rev-vdW-DF2": -0.97, "optB88-vdW": -1.12, "spread": "0.46 eV (32%)"}, "reaction_energy_eV": {"r²SCAN+rVV10": -1.45, "rev-vdW-DF2": -0.97, "optB88-vdW": -1.1, "spread": "0.48 eV (33%)"}, "vibrations": "from the clean face and estimated", "log10_prefactor_per_second_at_250_C": 13.1, "notes_on_the_results": {"doubts": ["By r²SCAN+rVV10 at 250 °C its product mostly falls back, so its rate rests on the assumed further step, and would be higher if that is quicker, as when its parts move apart on the metal or one of them desorbs.", "The search moved inhibitors by up to 2.6 Å across the face, and the energies include that. No barrier to those moves was calculated, so the layer may block more than this shows."]}}, "log10_rate_of_the_fastest_reaction_per_site_per_second": {"r²SCAN+rVV10": [-1.4, -0.9, -1.2], "rev-vdW-DF2": [-2.1, -3.6, -4.9], "optB88-vdW": [-2.3, -2.4, -3.8], "spread": [0.9, 2.7, 3.7]}, "notes_on_the_results": {"doubts": ["The search moved inhibitors by up to 2.3 Å across the face, and the energies include that. No barrier to those moves was calculated, so the layer may block more than this shows."]}}}, "comparison": {"about": "These are calculated steps on ideal slabs, and no forecast of whether or where a film grows, even where the methods agree. A rule that we built on such steps called 22 of 50 published cases of selective deposition rightly (44%), where always saying “no selectivity” gets 25. What follows comes from the same states as the rates above. The precursor's uptake is how often an empty site gains it for at least a second. Where the bound molecule stays that long, every collision is assumed to count, less any that a calculated saddle before that state turns back. Otherwise it's the collisions times the chance of its likeliest reaction that leaves its central atom there. It has a range where a product can fall back or carry that atom off, or where the whole molecule, if it ignored its neighbours, would fill most sites but leaves within a second, as the further step that uses that state up takes a second or no time. Where r²SCAN+rVV10 has a by-product leave within that second, its calculated exit is the further step, and gives no range. By our own criterion the inhibitor stays where a lone molecule takes the layer's form within 100 s at 100 Pa, and then can't return to the gas within a second. A form that loses an H to a metal, or an acidic one to a bare metallic nitride's N or a metal's adsorbed O (whose hop to the metal is assumed), stays instead unless it's over 0.2 eV uphill in free energy, with that H adsorbed or gone as H₂ at 0.1 Pa, and always where we lack the H's energy. The layer is then taken to be complete, unless heat removes one of its molecules, or takes one over the top of a scission on a metal (other than a β hydrogen's), within a second, which may only thin it, and the precursor then has no rate. Nor has it where a form that wouldn't last crosses such a top, or loses one of two fragments other than H, sooner than it returns to the gas. Otherwise, where no form stays the surface is taken to be clean, though a few molecules may still break there, and where only another form does, whose layer wasn't calculated, the precursor has no rate. A layer is full by our own cut-off on what a further molecule gains, and a missing molecule's site is as it was before the inhibitor came. Further bonds, cross-links and reactions of a molecule's leftover ligands are left out, and only a few sorts of loss were searched. A form that has given off a by-product is assumed not to return, though on a hydroxylated oxide it might, by taking a neighbouring OH's proton.", "the_inhibitor's_fate": {"Cu(111)": {"note": "These leave out its decomposition, which has no calculated rate.", "r²SCAN+rVV10": ["stays only if its by-product can't return", "stays only if its by-product can't return", "doesn't stay"], "rev-vdW-DF2": ["doesn't stay", "doesn't stay", "doesn't stay"], "optB88-vdW": ["doesn't stay", "doesn't stay", "doesn't stay"]}, "HfO₂": {"r²SCAN+rVV10": ["reacts too slowly to stay", "reacts too slowly to stay", "reacts too slowly to stay"], "rev-vdW-DF2": ["reacts too slowly to stay", "reacts too slowly to stay", "reacts too slowly to stay"], "optB88-vdW": ["reacts too slowly to stay", "reacts too slowly to stay", "reacts too slowly to stay"], "HSE06-D3(BJ)": ["reacts too slowly to stay", "reacts too slowly to stay", "reacts too slowly to stay"], "ωB97M-V": ["reacts too slowly to stay", "reacts too slowly to stay", "reacts too slowly to stay"]}}, "log10_of_the_precursor's_uptake_on_Cu(111)_over_that_on_HfO₂": {"without the inhibitor": {"r²SCAN+rVV10": ["-3.0 to 0.0", "-5.5 to 0.0", "-7.2 to 0.0"], "rev-vdW-DF2": ["-8.8 to 0.0", "-10.2 to 0.0", "-11.1 to -0.1"], "optB88-vdW": ["-8.1 to 0.0", "-9.6 to 0.0", "-10.6 to 0.0"], "spread": [5.8, 4.7, 3.9]}}, "at_250_C": {"the inhibitor": "By r²SCAN+rVV10, on Cu(111) the inhibitor stays only if its by-product can't return, and on HfO₂ it reacts too slowly to stay. On Cu(111) the layer's form lasts only if the H that it loses is carried off. On Cu(111) the full layer's free energy is about 1.3 eV a cell above that of the clean face, with its by-product at 0.1 Pa, so it may not fill. On Cu(111) no rate is given for the layer's loss by heat or H₂O. By rev-vdW-DF2 and optB88-vdW, on Cu(111) it doesn't stay.", "without the inhibitor": "By r²SCAN+rVV10, on Cu(111) the precursor is taken up by reacting (HfCl₄ → HfCl₃* + Cl*), at about 10^-1 s⁻¹, or at about 10^4 s⁻¹ if that product, which can fall back, is used up at once. On HfO₂ the precursor binds by 2.8 eV and stays, and is assumed to be taken up at every collision, which is an upper limit, as any barrier on its way in is left out. Its calculated uptake is left undecided between the two by all 3 methods."}}, "run_times": {"about": "Measured hours of all the calculations that this pair draws on, most of which other records share. A card is a GPU.", "programs": ["dft", "dft", "PET-MAD-S 1.6.0", "simple-dftd3 1.7"], "r²SCAN+rVV10": {"core_hours": 713.46}, "rev-vdW-DF2": {"core_hours": 111.6}, "optB88-vdW": {"core_hours": 97.05}, "HSE06-D3(BJ)": {"core_hours": 36.25, "card_hours": 0.05}, "ωB97M-V": {"core_hours": 92.32, "card_hours": 0.15}, "searches, and other runs": {"core_hours": 258.99, "card_hours": 0.18}}}